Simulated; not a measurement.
{"formula": "Sr4N2HI", "space_group": "R-3m", "property": "electric field gradients and quadrupole couplings", "method": {"name": "r²SCAN", "program": "dft", "known_error": "In our tests on 74 crystals, 83 quadrupole couplings of various elements lay typically 10% from the measured ones, and within 25% four times in five, though small ones can be far off."}, "notes": ["The gradients are for atoms at rest. Vzz is the tensor's principal value of largest size. A coupling is the size of eQVzz/h, for the isotope's tabulated quadrupole moment Q (Stone, IAEA, INDC(NDS)-0833, 2021). A site's number counts its element's sites in the structure's order.", "Spin–orbit coupling is left out, which can move the gradients at and beside I. In our tests it moved some heavy elements' by next to nothing, and Bi's in Bi₂Se₃ by over half.", "Our tests had no ²H, and no ¹⁴N in a molecule. Where water or a CH₃, NH₃ or NH₄ group turns, a measured coupling is an average, and can be far smaller.", "The remaining notes are on the crystal's structure and ground state.", "The gap in r²SCAN is typically 20 to 30% too narrow, by our tests."], "structure": {"cell": {"a": 3.922, "c": 42.112}, "sites": [["Sr", "6c", 0, 0, 0.1051], ["Sr", "6c", 0, 0, 0.3752], ["N", "6c", 0, 0, 0.2598], ["H", "3a", 0, 0, 0], ["I", "3b", 0, 0, 0.5]], "relaxed_in": "r²SCAN", "starting_structure": "a calculated one, made by putting other elements into a structure from the Materials Project or the Crystallography Open Database and relaxing it with the learned potential PET-OMat"}, "values": {"sites": {"Sr1": {"Vzz_1e21_V_per_m2": 2.85, "asymmetry": 0.0, "isotope": "87Sr", "quadrupole_coupling_size_MHz": 21.0, "highest_NQR_line_MHz": 3.5}, "Sr2": {"Vzz_1e21_V_per_m2": 5.75, "asymmetry": 0.0, "isotope": "87Sr", "quadrupole_coupling_size_MHz": 42.4, "highest_NQR_line_MHz": 7.07}, "N": {"Vzz_1e21_V_per_m2": 1.21, "asymmetry": 0.0, "isotope": "14N", "quadrupole_coupling_size_MHz": 0.596, "highest_NQR_line_MHz": 0.447}, "H": {"Vzz_1e21_V_per_m2": 0.01, "asymmetry": 0.0, "isotope": "2H", "quadrupole_coupling_size_MHz": 0.0007, "highest_NQR_line_MHz": 0.0005}, "I": {"Vzz_1e21_V_per_m2": 21.5, "asymmetry": 0.0, "Vzz_axis": "along c", "isotope": "127I", "quadrupole_coupling_size_MHz": 357, "highest_NQR_line_MHz": 107}}}, "ground_state": {"method": "r²SCAN", "program": "dft", "energy_above_hull_meV_per_atom": 12, "magnetic_order": "none"}, "notes_on_the_results": {"notes": ["By Löwdin's projections, I's p orbital along the axis of Vzz holds 1.69 electrons, and the two across it 1.80 each on average. These counts move charge from anions to cations, so they compare only between sites with like neighbours, and to about 0.03 electron. In our tests an imbalance of under 0.2 electron followed the gradient poorly."]}, "run_times": {"this_property": ["r²SCAN single point with electric field gradients (8 atoms, 200 k-points): 8 s on 4 vCPUs (Intel Xeon).", "r²SCAN single point (8 atoms, 200 k-points): 6 s on 4 vCPUs (AMD EPYC).", "Together these used 56 vCPU-seconds."]}}